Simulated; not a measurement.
{"formula": "CsTh2(PO4)3", "space_group": "C2/c", "property": "Seebeck coefficient against doping and temperature", "of": {"carriers": "electrons"}, "method": {"name": "Boltzmann equation at a constant relaxation time, on HSE06's bands with spin–orbit coupling, as our own script fitted them to its levels and r²SCAN's", "program": "The DFT code and BoltzTraP2 26.3.1", "known_error": "In our only tests with gaps over 1 eV in r²SCAN, on three oxides and TiCoSb, whose gaps reach 2.2 eV, it fell short of all 14 measured coefficients, typically by a third. Our checks add no k-points between the lines that a note describes, so a value can occasionally be off by several times what they show, above all where many bands cross near an edge, as in a supercell."}, "notes": ["Each mass is that of one parabolic band with as many electrons and the same conductivity or Seebeck coefficient.", "The values without an axis are for grains of all orientations side by side. In so low a symmetry the axes are the conductivity's principal ones, which are found anew at each doping and temperature.", "While one sign of carrier conducts, the coefficient depends on how the relaxation time changes with energy, and not on its length. The second set of values has scattering in proportion to the density of states, which in doped crystals missed measurements by more, nearly always falling short, and sometimes had the wrong sign.", "Doping only moves the Fermi level in the static crystal's bands, which is crude at 10²¹ per cm³. Phonon drag and polarons are left out, and whether the crystal can be so doped or so heated isn't calculated.", "The remaining notes are on the crystal's structure and ground state.", "The gap in r²SCAN is typically 20 to 30% too narrow, by our tests."], "caution": "Some of these results are doubtful; see the notes after them.", "values": {"net_doping_per_cm3": [1e+18, 1e+19, 1e+20, 1e+21], "seebeck_coefficient_microvolt_per_K": {"300 K": [-796, -597, -398, -198], "600 K": [-825, -627, -428, -227], "900 K": [-846, -648, -449, -249]}, "seebeck_coefficient_with_scattering_by_density_of_states_microvolt_per_K": {"300 K": [-848, -650, -452, -254], "600 K": [-855, -657, -458, -255], "900 K": [-858, -659, -460, -258]}, "seebeck_coefficient_by_axis_microvolt_per_K": {"best conducting": {"300 K": [-796, -597, -399, -201], "600 K": [-829, -630, -432, -230], "900 K": [-850, -652, -453, -252]}, "second": {"300 K": [-805, -606, -408, -208], "600 K": [-835, -637, -438, -237], "900 K": [-853, -654, -456, -255]}, "third": {"300 K": [-783, -584, -385, -174], "600 K": [-796, -598, -399, -194], "900 K": [-820, -622, -423, -222]}}, "conductivity_over_relaxation_time_1e18_per_ohm_m_s": {"300 K": [0.00068, 0.0068, 0.067, 0.62], "600 K": [0.00046, 0.0046, 0.046, 0.44], "900 K": [0.00034, 0.0034, 0.034, 0.33]}, "conductivity_over_relaxation_time_by_axis_1e18_per_ohm_m_s": {"best conducting": {"300 K": [0.00099, 0.0099, 0.098, 0.91], "600 K": [0.00069, 0.0069, 0.069, 0.66], "900 K": [0.00052, 0.0052, 0.052, 0.5]}, "second": {"300 K": [0.00061, 0.0061, 0.061, 0.57], "600 K": [0.00045, 0.0045, 0.045, 0.43], "900 K": [0.00035, 0.0035, 0.035, 0.33]}, "third": {"300 K": [0.00044, 0.0043, 0.043, 0.39], "600 K": [0.00025, 0.0025, 0.024, 0.22], "900 K": [0.00016, 0.0016, 0.016, 0.14]}}, "fermi_level_above_the_conduction_band_bottom_eV": {"300 K": [-0.21, -0.14, -0.08, -0.02], "600 K": [-0.44, -0.32, -0.2, -0.07], "900 K": [-0.68, -0.5, -0.32, -0.14]}, "conductivity_mass_in_electron_masses": {"300 K": [41, 42, 42, 45], "600 K": [61, 61, 61, 64], "900 K": [82, 82, 82, 87]}, "seebeck_mass_in_electron_masses": {"300 K": [10, 10, 10, 9.4], "600 K": [6.5, 6.5, 6.5, 6.0], "900 K": [5.1, 5.1, 5.1, 4.8]}, "highest_power_factor_over_relaxation_time_1e10_W_per_m_K2_s": {"300 K": 2.4, "600 K": 2.2, "900 K": 2.0}, "doping_at_that_power_factor_per_cm3": {"300 K": 1e+21, "600 K": 1e+21, "900 K": 1e+21}, "seebeck_coefficient_at_that_power_factor_microvolt_per_K": {"300 K": -198, "600 K": -227, "900 K": -249}, "gap_of_these_bands_eV": 6.93}, "structure": {"cell": {"a": 17.996, "b": 6.992, "c": 8.189, "beta": 103.22}, "sites": [["Cs", "4e", 0, 0.0879, 0.25], ["Th", "8f", 0.155, 0.4065, 0.0318], ["P", "4e", 0, 0.5889, 0.25], ["P", "8f", 0.1929, 0.0918, 0.6791], ["O", "8f", 0.0275, 0.2937, 0.9108], ["O", "8f", 0.0718, 0.4694, 0.2428], ["O", "8f", 0.1473, 0.0931, 0.1445], ["O", "8f", 0.156, 0.2563, 0.5681], ["O", "8f", 0.2044, 0.1521, 0.8671], ["O", "8f", 0.2229, 0.4466, 0.3304]], "relaxed_in": "r²SCAN", "starting_structure": "a calculated one from the Materials Project"}, "ground_state": {"method": "r²SCAN", "program": "dft", "energy_above_hull_meV_per_atom": 0, "magnetic_order": "none"}, "notes_on_the_results": {"notes": ["The electrons are so heavy that they may hop rather than move in bands, which the calculation assumes.", "The bands are r²SCAN's, corrected by a fit to HSE06's own levels at 34 k-points. Near the edges the fit misses a point that is left out of it by about 5 meV, on average.", "The bands have a gap of 6.93 eV, against a gap of 5.23 eV in r²SCAN with spin–orbit coupling. HSE06 places f bands only roughly, so these results would be unreliable if the narrow f bands of Th lay near a band edge, which this calculation doesn't tell.", "Within 0.3 eV of their bottom, the conduction bands have minima at the zone-boundary point k = (1, 0, 0) (one valley), at the zone-boundary point k = (0.5, 0.5, 0) (one valley, 0.03 eV higher), at the zone-boundary point k = (0.5, 0.5, −0.5) (one valley, 0.11 eV higher), at the zone-boundary point k = (0.5, 0.5, 0) (one valley, 0.17 eV higher) and further off at other points. Here k is in the reciprocal axes of the conventional cell. Valleys with a barrier of under 15 meV between them count as one. Where two bands cross, the interpolation can make the crossing look like a valley.", "The sums count the calculated bands' states within 1.2 eV of the band edges, with BoltzTraP2's limit on the Fermi function's argument (fd._FD_XMAX) set to 60. For the second set, our script finds the mean squared velocity at each energy in bins of 0.005 meV, on up to eight randomly shifted k-meshes.", "BoltzTraP2 interpolated the bands from 431 k-points that symmetry leaves distinct, and misses further points near the edges by about 1 meV. The crystal's lattice planes lie up to 8.8 Å apart, so each k-point near a band edge was put on a line of 16 across the zone, at right angles to those planes. As a check, the sums were repeated with lines of half as many, and with a Fourier series that is smoother from one line to the next, each time with other random shifts. That changes the given tables of Seebeck coefficients and conductivities by 3% or less, with a coefficient's size taken as at least 86 μV/K and at most 500.", "The highest power factor is sought among the dopings of 10¹⁷ to 10²¹ per cm³ that give the coefficient the carriers' own sign, and leave the Fermi level within 0.5 eV of the gap. At 300, 600 and 900 K it is still rising at one of those limits."]}, "run_times": {"this_property": ["r²SCAN+SOC single point with band energies, 5 runs (36 atoms, 30 k-points): from 17 s (bands at 4 k-points) to 93 s (bands at 34 k-points) on 16 vCPUs, summing to 4.2 min.", "Gaussian-process model of a hybrid's correction to the bands, 3 runs: 1 s each on 4 vCPUs (AMD EPYC), summing to 3 s.", "HSE06+SOC single point with band energies, 5 runs (36 atoms, 9 k-points, bands at 6 k-points, light settings): 2.3 to 3.8 min each on 32 vCPUs (Intel Xeon), summing to 15 min.", "r²SCAN+SOC single point with band energies, 7 runs (36 atoms, 30 k-points): from 88 s to 7.0 min (both of those: bands at 52 k-points) on 16 vCPUs (Intel Xeon), summing to 24 min.", "BoltzTraP2, band interpolation and Boltzmann transport, 3 runs (36 atoms, 45 bands): from 25 s to 34 s (both of those: 431 irreducible k-points) on 4 vCPUs (AMD EPYC), summing to 85 s.", "BoltzTraP2, band interpolation and search for valleys (36 atoms, 45 bands, 74 irreducible k-points): 3 s on 4 vCPUs (AMD EPYC).", "Together these used 15 vCPU-hours."]}}